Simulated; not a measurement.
{"material": "Pbcn W₂C(111) on Im-3m Mo(110)", "family": "joints between two conductors", "design": {"substrate": "Mo", "film": "W2C", "fit": 1}, "method": "One abrupt interface between two stoichiometric slabs in vacuum, at 0 K, with the film strained to the substrate. Indices are on the axes of each space group's standard setting. Each crystal was relaxed beforehand in r²SCAN+rVV10 in VASP. The learned potential PET-MAD ranked its faces and endings, and with D3 chose the arrangement, and but for magnetic metals and some other magnets set the film's thinning and inner displacements and each slab's far face, which DFT holds as they are. r²SCAN+rVV10 in our DFT code (PAW, 480 eV, dipole correction) relaxed up to 6 Å on each side of the interface, and the same atoms of each slab alone, for up to three pairs of endings. The values are those of the pair with the highest work of separation less the cost of its two cuts, which is the potential's less what the bare slabs gain in DFT.", "check_against_measurements": {"summary": "The works were compared with published values for 30 pairs. The 6 pairs of solid elements, whose values rest on estimated surface energies, were 0.27 J/m² off (root mean square), but the 24 of a metal on a carbide, nitride or boride, mostly measured as liquid drops and then raised by 28% (the median by which the solid metals' calculated surface energies exceed their liquids' measured surface tensions), were 1.3 J/m² too high on average, and their differences hardly beat predicting none (1.15 against 1.26 J/m²). The work functions of 41 faces, nearly all of elements, were 0.31 eV off, and 0.11 eV too low on average. Works between other compounds, and the distance, are unchecked. About a fifth of the library was added after this comparison: most of its magnets, ordered alloys and semimetals, every crystal of over 24 atoms, and those with Pr, Nd or a noble gas.", "properties": {"work of separation": {"bar": "missed, with an error in a change of 1.18 J/m², against a bar of 0.45 and 1.44 for predicting no change", "least_change_taken_as_resolved": "1.45 J/m²"}, "contact potential": {"bar": "missed, with an error in a change of 0.41 eV, against a bar of 0.30 and 0.82 for predicting no change", "least_change_taken_as_resolved": "0.45 eV"}}}, "warnings": ["Nothing tests how far the two crystals would react in time, or whether this interface could be grown. Other faces, endings or oxygen contents can give very different values."], "substrate": {"formula": "Mo", "space_group": "Im-3m", "lattice_lengths_A": [3.149, 3.149, 3.149], "face": "(110)", "cells_in_the_ending": 1, "outer_planes_before_relaxing": "Mo, Mo at 2.2 Å", "bare_work_function_eV": 4.69}, "film": {"formula": "W2C", "space_group": "Pbcn", "lattice_lengths_A": [4.705, 6.063, 5.194], "face": "(111)", "cells_in_the_ending": 1, "outer_planes_before_relaxing": "W₂, W₂ at 0.9 Å, WC₂ at 1.3 Å, WC₂ at 1.9 Å", "on_the_relaxed_bare_face": "each element's outermost atom lies at a depth of 0.0 Å for W and 0.8 Å for C", "note": "The lattice lengths are the unstrained crystal's, and the bare levels the strained film's.", "bare_work_function_eV": 4.41}, "fit": "1 cell of W₂C(111) on 7 of Mo(110), with [10-1] along [3-3-1], in 49.1 Å² and 90 atoms; the film is strained by +2.7% and −2.5% in the plane and −0.1% along its normal", "values": {"work_of_separation_J_per_m2": 5.04, "shortest_distance_across_A": 2.19, "contact_potential_eV": -0.28}, "standard_errors": {}, "definitions": {"work_of_separation_J_per_m2": "The energy to part the interface into two relaxed slabs, with the film still strained.", "shortest_distance_across_A": "The shortest distance between an atom of the substrate and one of the film.", "contact_potential_eV": "The film's work function less the substrate's, on the bare faces that join."}, "search": ["the learned potential PET-MAD, with D3's dispersion, relaxed 30 placings of 3 pairs of endings, and has a work of separation of 5.37 J/m² for this one", "W₂C ends, before relaxing and in one cell of its face, in W₂, W₂ at 0.9 Å, WC₂ at 1.3 Å, WC₂ at 1.9 Å"], "other_endings": ["in the same DFT with W₂C ending in W₂, WC₂ at 0.5 Å, WC₂ at 1.2 Å, W₂ at 1.6 Å, which ranks 0.45 J/m² behind: contact potential −0.34 eV and work of separation 4.58 J/m², with a bare work function of 4.35 eV for W₂C and C–Mo nearest across (its joined cell's furthest atom, of Mo, moved 0.81 Å)", "in the same DFT with W₂C ending in W, W₂ at 0.7 Å, WC₂ at 1.1 Å, WC₂ at 1.7 Å (the cut goes through a plane of W₂, and leaves it partly filled, with W), which ranks 0.53 J/m² behind: contact potential −0.39 eV and work of separation 4.53 J/m², with a bare work function of 4.29 eV for W₂C and C–Mo nearest across (its joined cell's furthest atom, of Mo, moved 0.39 Å)"], "bonding": "shortest distance across 2.19 Å (C–Mo, the film's atom first); contacts within 1.17 times their covalent radii and 0.7 Å of both atoms' shortest: C–Mo 4.1 per nm² at 2.19–2.25 Å, W–Mo 28.5 per nm² at 2.49–3.42 Å", "structure": {"cell_A": [[-6.363, 2.571, 0.0], [0.0, -7.713, 0.0], [0.0, 0.0, 38.4]], "symbols": "Mo Mo Mo Mo Mo Mo Mo Mo Mo Mo Mo Mo Mo Mo Mo Mo Mo Mo Mo Mo Mo Mo Mo Mo Mo Mo Mo Mo Mo Mo Mo Mo Mo Mo Mo Mo Mo Mo Mo Mo Mo Mo W W C C W W C C W W W W W W C C W W C C W W W W W W C C W W C C W W W W W W C C W W C C W W W W", "substrate_atoms": 42, "positions_from_the_learned_potential_A": [[-2.73, -3.85, 7.32], [-3.64, -5.14, 9.44], [-2.73, -3.86, 11.67], [-3.64, -5.13, 13.88], [-2.73, -3.86, 16.08], [-3.64, -5.05, 18.15], [-3.64, -1.28, 7.32], [-4.54, -2.57, 9.44], [-3.64, -1.29, 11.67], [-4.56, -2.58, 13.89], [-3.63, -1.32, 16.05], [-4.52, -2.61, 18.38], [-4.55, 1.29, 7.32], [-5.45, -0.0, 9.44], [-4.54, 1.29, 11.67], [-5.46, -0.0, 13.87], [-4.58, 1.29, 16.04], [-5.42, -0.06, 18.19], [-0.0, -3.85, 7.32], [-0.91, -5.14, 9.44], [0.0, -3.86, 11.67], [-0.9, -5.14, 13.89], [-6.36, -1.33, 16.14], [-0.95, -5.1, 18.71], [-0.91, -1.28, 7.32], [-1.82, -2.57, 9.44], [-0.91, -1.29, 11.67], [-1.8, -2.58, 13.88], [-0.87, -1.27, 16.11], [-1.79, -2.64, 18.22], [-1.82, -6.42, 7.32], [-2.73, -0.0, 9.44], [-1.82, -6.43, 11.67], [-2.72, -0.01, 13.87], [-1.78, -6.4, 16.09], [-2.63, 0.08, 18.07], [-5.45, -3.85, 7.32], [-0.0, -0.0, 9.44], [-5.45, -3.86, 11.67], [-0.01, -7.71, 13.89], [-5.52, -3.85, 16.18], [-0.16, -0.08, 19.08], [-4.19, 1.66, 31.01], [-5.47, -3.4, 30.81], [-3.65, -0.29, 30.94], [-3.52, -4.03, 31.08], [-1.65, -4.65, 30.41], [-2.95, -2.09, 30.29], [-0.96, -6.63, 30.27], [-0.97, -2.66, 30.28], [-5.44, -0.86, 29.93], [-0.2, -0.78, 29.7], [-2.66, 0.56, 29.18], [-3.97, -4.55, 28.85], [-0.12, -5.8, 28.31], [-1.33, -3.19, 28.08], [-5.76, -5.13, 27.89], [-5.73, -1.24, 27.89], [-3.77, -1.87, 27.66], [-5.06, 0.71, 27.32], [-3.1, -3.77, 27.08], [-3.1, 0.08, 27.13], [-1.15, -0.57, 26.88], [-2.38, -5.69, 26.63], [-4.89, -4.32, 26.11], [-6.09, -1.77, 25.85], [-2.25, -3.0, 25.32], [-3.47, -0.39, 25.09], [-1.5, -4.88, 24.85], [-1.51, -1.03, 24.85], [-5.91, 0.91, 24.65], [-0.84, -6.79, 24.3], [-5.26, -1.01, 24.1], [-5.24, -4.85, 24.09], [-3.28, -5.48, 23.87], [-4.51, -2.9, 23.63], [-0.66, -4.11, 23.04], [-1.86, -1.58, 22.85], [-4.39, -0.22, 22.38], [-5.62, -5.27, 22.05], [-3.64, -2.18, 21.88], [-3.61, -5.9, 21.91], [-1.66, -6.56, 21.54], [-2.94, -4.03, 20.97], [-1.0, -0.75, 21.02], [-1.0, -4.66, 20.9], [-5.43, -2.74, 20.94], [-0.31, -2.66, 20.61], [-2.88, -1.22, 20.22], [-4.18, 1.2, 20.06]], "relaxed_positions_A": [[-2.73, -3.85, 7.32], [-3.64, -5.14, 9.44], [-2.73, -3.86, 11.67], [-3.64, -5.14, 13.88], [-2.72, -3.87, 16.07], [-3.6, -5.07, 18.17], [-3.64, -1.28, 7.32], [-4.54, -2.57, 9.44], [-3.64, -1.29, 11.67], [-4.56, -2.59, 13.89], [-3.62, -1.31, 16.05], [-4.52, -2.62, 18.38], [-4.55, 1.29, 7.32], [-5.45, -0.0, 9.44], [-4.54, 1.29, 11.67], [-5.45, -0.01, 13.88], [-4.58, 1.3, 16.07], [-5.41, -0.08, 18.22], [-0.0, -3.85, 7.32], [-0.91, -5.14, 9.44], [0.0, -3.86, 11.67], [-0.89, -5.14, 13.88], [-6.34, -1.32, 16.13], [-0.95, -5.12, 18.7], [-0.91, -1.28, 7.32], [-1.82, -2.57, 9.44], [-0.91, -1.29, 11.67], [-1.81, -2.57, 13.88], [-0.86, -1.29, 16.1], [-1.79, -2.66, 18.22], [-1.82, -6.42, 7.32], [-2.73, -0.0, 9.44], [-1.82, -6.43, 11.67], [-2.73, -0.0, 13.88], [-1.77, -6.39, 16.06], [-2.6, 0.07, 18.06], [-5.45, -3.85, 7.32], [0.0, -0.0, 9.44], [-5.45, -3.86, 11.67], [0.01, -7.72, 13.89], [-5.49, -3.85, 16.18], [-0.16, -0.08, 19.09], [-4.2, 1.68, 31.05], [-5.48, -3.38, 30.84], [-3.67, -0.27, 30.97], [-3.54, -4.01, 31.12], [-1.67, -4.63, 30.45], [-2.96, -2.07, 30.32], [-0.97, -6.61, 30.3], [-0.98, -2.64, 30.31], [-5.45, -0.84, 29.97], [-0.21, -0.76, 29.74], [-2.67, 0.58, 29.22], [-3.98, -4.53, 28.89], [-0.14, -5.78, 28.35], [-1.35, -3.17, 28.12], [-5.78, -5.11, 27.93], [-5.75, -1.22, 27.92], [-3.78, -1.85, 27.7], [-5.08, 0.74, 27.36], [-3.12, -3.75, 27.11], [-3.12, 0.11, 27.16], [-1.17, -0.55, 26.91], [-2.39, -5.67, 26.66], [-4.91, -4.3, 26.14], [-6.1, -1.75, 25.89], [-2.27, -2.98, 25.36], [-3.48, -0.37, 25.13], [-1.5, -4.87, 24.89], [-1.52, -1.01, 24.89], [-5.91, 0.93, 24.69], [-0.86, -6.79, 24.32], [-5.28, -1.02, 24.14], [-5.25, -4.84, 24.13], [-3.28, -5.46, 23.9], [-4.48, -2.89, 23.64], [-0.68, -4.09, 23.07], [-1.88, -1.52, 22.88], [-4.44, -0.21, 22.42], [-5.65, -5.28, 22.11], [-3.65, -2.14, 21.91], [-3.63, -5.92, 21.94], [-1.66, -6.53, 21.6], [-2.99, -4.04, 21.09], [-1.01, -0.71, 21.01], [-1.03, -4.65, 20.9], [-5.45, -2.74, 20.95], [-0.34, -2.64, 20.64], [-2.9, -1.19, 20.24], [-4.2, 1.17, 20.08]], "largest_force_eV_per_A": 0.058}, "run_times": ["structure search with the learned potential PET-MAD and D3 (90 atoms): 155 s on 16 vCPUs (AMD EPYC).", "r²SCAN+rVV10 relaxation of a slab in our DFT code, 7 runs (42 to 90 atoms): 33 to 321 s each on 16 vCPUs (AMD EPYC, Intel Xeon).", "r²SCAN+rVV10 single point of a slab in our DFT code, 7 runs (42 to 90 atoms): 37 to 282 s each on 16 vCPUs (AMD EPYC)."]}